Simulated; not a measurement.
{"formula": "NaSrAlH6", "space_group": "F-43m", "property": "spin–orbit splittings at the band edges", "method": {"name": "r²SCAN with spin–orbit coupling", "program": "dft", "known_error": "In our tests on 11 semiconductors with no atom heavier than tellurium, r²SCAN's split-off energies were typically 5% under the measured ones (in Carrier and Wei, arXiv:cond-mat/0403409), while its gaps are usually too narrow, and its spin splittings have had only one test against measurement (Sakano et al., arXiv:1205.3005)."}, "notes": ["The bands, and so the gap, were made self-consistent with spin–orbit coupling, with no atom moved.", "The remaining notes are on the crystal's structure and ground state.", "The gap in r²SCAN is typically 20 to 30% too narrow, by our tests."], "caution": "The crystal's structure or ground state is in some doubt; see the notes after the results.", "structure": {"cell": {"a": 7.392}, "sites": [["Na", "4a", 0, 0, 0], ["Sr", "4b", 0.5, 0.5, 0.5], ["Al", "4c", 0.25, 0.25, 0.25], ["H", "24g", 0.0156, 0.25, 0.25]], "relaxed_in": "r²SCAN", "starting_structure": "a calculated one, made by putting other elements into a structure from the Materials Project or the Crystallography Open Database and relaxing it with the learned potential PET-OMat"}, "values": {"r²SCAN_gap_without_the_coupling_eV": 3.18, "r²SCAN_gap_with_the_coupling_eV": 3.18, "valence_top_at": "X", "conduction_bottom_at": "X", "valence_spin_splitting_meV": 0, "valence_spin_splitting_coefficient_α_eV_Å": "under 0.05", "conduction_spin_splitting_meV": 0, "conduction_spin_splitting_coefficient_α_eV_Å": "under 0.05"}, "ground_state": {"method": "r²SCAN", "program": "dft", "energy_above_hull_meV_per_atom": 10, "magnetic_order": "none"}, "notes_on_the_results": {"notes": ["Without the coupling, neither edge is a threefold level that lies clear of the other bands, so no split-off energy is given.", "Spins at the valence edge: the band's two branches lie within 1 meV of each other. Near X they have no splitting that is linear in k, or one with a coefficient under 0.05 eV Å.", "Spins at the conduction edge: the band's two branches lie within 1 meV of each other. Near X they have no splitting that is linear in k, or one with a coefficient under 0.05 eV Å. The fit gives about 0.014, which is too small to be resolved here.", "The remaining notes are on the crystal's structure and ground state.", "The crystal lies 10 meV per atom above another structure of this formula, one built by analogy with a form of NaSrAlF₆, in space group Pna2_1."]}, "run_times": {"this_property": ["r²SCAN+SOC single point with band energies (9 atoms, 5×5×5 k-mesh, with a search for the band edges over many further k-points): 5 s on 16 vCPUs (AMD EPYC)."]}}